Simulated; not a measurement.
{"formula": "GeSb2Te4", "space_group": "R3m", "property": "band gap", "method": {"name": "HSE06, without phonons or spin–orbit coupling, but for the values that name the coupling", "program": "dft"}, "notes": ["HSE06's band edges were sought on its k-mesh, at points where the ground state's bands lie at or near their edges, and where its own levels pointed to a narrower gap. So a place that symmetry doesn't fix is usually taken from those bands, and is only rough.", "The change that spin–orbit coupling makes to the gap is from HSE06 made self-consistent with it.", "In our tests on 16 gaps under 4 eV, HSE06 with the coupling was 0.2 eV narrower than measured on average, and it can be 1 eV narrower in an ionic crystal.", "Coordinates of k are in the reciprocal axes of the conventional cell."], "caution": "Some of these results are doubtful; see the notes after them.", "values": {"band_gap_eV": 0.4, "gap_type": "indirect, but nearly direct", "valence_top_at": "zone-boundary point k = (0, 0, 1.5)", "conduction_bottom_at": "near k = (0, 0.03, 1.17)", "least_direct_gap_eV": 0.43, "least_direct_gap_at": "zone-boundary point k = (0, 0, 1.5)", "band_gap_with_spin_orbit_eV": 0.0}, "structure": {"cell": {"a": 4.243, "c": 41.948}, "sites": [["Ge", "3a", 0, 0, 0], ["Sb", "3a", 0, 0, 0.1452], ["Sb", "3a", 0, 0, 0.5739], ["Te", "3a", 0, 0, 0.2821], ["Te", "3a", 0, 0, 0.4379], ["Te", "3a", 0, 0, 0.7], ["Te", "3a", 0, 0, 0.8603]], "relaxed_in": "r²SCAN+rVV10", "starting_structure": "a calculated one from the Materials Project"}, "ground_state": {"method": "r²SCAN+rVV10", "program": "dft", "energy_above_hull_meV_per_atom": 15, "band_gap_eV": 0.25, "band_gap_with_spin_orbit_eV": 0.0, "magnetic_order": "none"}, "notes_on_the_results": {"notes": ["At their nearest, the two edges' k-points lie 0.08 Å⁻¹ apart.", "With the coupling, any gap is under 0.05 eV.", "The remaining notes are on the crystal's structure and ground state.", "Another structure of this formula, one from Alexandria in space group R-3m, lies 7 meV per atom below the crystal."], "on_the_method": {"known_error": "In our tests on 27 semiconductors to which it gave under 1 eV, HSE06 missed the measured gap by 0.2 eV on average."}}, "run_times": {"this_property": ["HSE06 single point with band energies, 2 runs (7 atoms, 100 k-points): 39 s (bands at 3 k-points) and 46 s (bands at 4 k-points) on 16 vCPUs.", "HSE06+SOC single point with band energies (7 atoms, 100 k-points, bands at 3 k-points): 6.3 min on 32 vCPUs (Intel Xeon).", "Together these used 3.8 vCPU-hours."]}}